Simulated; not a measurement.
{"material": "amorphous ZrSiO₄", "defect": "interstitial H", "method": "These results are calculated by density functional theory, in the hybrid HSE06 unless a key names another functional. The film is modelled by 6 periodic cells, with no surface, which were chosen from 8 for a low energy, a wide gap and few dangling bonds. First the learned potential PET-MAD-S 1.6 quenched them from the melt at about 70 K/ps, with springs to keep hot anions from pairing. r²SCAN then aged each by keeping whichever of over 100 local disturbances lowered it, and r²SCAN+rVV10 relaxed it to zero stress. Plain r²SCAN then relaxed its atoms once more. Each site is a random hollow of a cell. The film only relaxes about the defect, and isn't melted or annealed with it, so an impurity that was there during growth may be bonded otherwise. The search can move the defect by a bond or more, and to another place at each charge. Our plane-wave PAW DFT code relaxed each charge at fixed volume and spin, first in r²SCAN (500 eV) from distorted starts and from the neighbouring charges' structures, and then in HSE06 (450 eV) from the best of those, at Γ. Spin–orbit coupling and zero-point motion are left out. Charged cells have Kumagai and Oba's correction, and vertical levels that of Gake et al., both in our own code, with the film's dielectric constants from perturbation theory in r²SCAN, at Γ in one to three of its cells.", "known_error": "In our tests, mostly on vacancies, H and main-group guests in oxides and nitrides, a site's thermodynamic level in HSE06 moved by 0.05 eV in VASP at the same structures (root mean square), by 0.2 in a cell four times as large, and by 0.2 with 60% more starts, which moved a mean of six sites by 0.1. Most hardly moved, and a few by 1 eV or more. Those starts moved HSE06's vertical levels by 0.4 eV, and formation energies in both HSE06 and r²SCAN by 0.2, apart from two sites in Si₃N₄. Where we compared them, HSE06's gaps of such cells lay from about 1.5 eV under measured ones (SiO₂ and AlN) to about 1 over (Nb₂O₅), so whether a level near an edge is in a real film's gap isn't settled.", "check_against_measurements": "In HSE06, eleven vertical levels in amorphous oxides were 0.9 eV from measured absorption, photoemission and detrapping energies (root mean square), which misses our bar of 0.6, though an absorption also has the attraction that these leave out. The error in a change was 1.2 eV, against 2.1 for predicting none. HSE06's thermodynamic levels in two silicate glasses failed against redox potentials in melts: under 80% of pairs were in order, and changes were worse than predicting none. A melt compensates each charge and these cells don't, and the errors follow the defect's charge, by about 1 eV for each unit.", "definitions": "A level is the Fermi level at which two relaxed charges are equal in energy, whatever barrier lies between them. A vertical level keeps the atoms of its first charge, and has no attraction between electron and hole. Each method's edges are its own highest filled and lowest empty levels of the same cell with nothing added. They can be tail states, and they and the film's own traps can lie on the miscoordinated atoms that a fast quench leaves. U is the level at which a charge gains an electron less that at which it loses one. It is given only at sites where every carrier is on or beside the defect, so its mean needn't be the difference of the mean levels. A carrier counts as spread if under about half of it lies in a sphere of 15 atoms' volume. So small a cell can't hold a shallow, hydrogen-like state. A state with no unpaired electron is spin-restricted. Each method has its own state of each charge, which is the lowest that it found, except that one with a spread carrier has to be 0.7 eV lower to count, and one with a carrier trapped elsewhere 0.5 eV. Charges that weren't tried can be lower, as the film itself can trap further carriers. A bond is any contact within 0.45 Å of the covalent radii's sum that no third atom bridges at over 80°. Formation energies have the Fermi level at the method's own valence edge, and exchange atoms with H₂ molecules. They leave out what the glass itself gained, where undoing the defect shows a gain. An atom's spin or share is that in its Voronoi cell.", "charges_tried": ["+1", "0", "−1"], "site": "2 of 6", "place_angstrom": [9.31, 2.92, 9.32], "the_host_cells_atoms_by_number_of_bonds_in_r2scan": {"O": {"2": 32, "3": 39, "4": 1}, "Si": {"4": 18}, "Zr": {"5": 3, "6": 7, "7": 8}}, "structure_before_relaxing_made_from_the_r2scan_host": {"lattice_angstrom": [[11.028, 0.114, 0.381], [0.112, 11.26, 0.017], [0.367, 0.01, 11.612]], "positions_angstrom": {"O1": [5.9, 6.84, 2.68], "O2": [11.51, 11.15, 10.94], "O3": [-0.08, 6.08, 7.48], "O4": [7.45, 10.49, 5.19], "O5": [1.99, 9.55, 8.91], "O6": [4.42, 2.88, 4.65], "O7": [8.17, 1.47, 6.29], "O8": [6.18, 8.03, 11.2], "O9": [11.1, 9.07, 1.96], "O10": [3.85, 5.33, 5.72], "O11": [1.14, 10.84, 6.61], "O12": [5.14, 4.31, 2.47], "O13": [6.89, -0.25, 10.3], "O14": [5.23, 5.64, 10.82], "O15": [6.33, 10.91, 7.71], "O16": [4.76, 4.67, 8.41], "O17": [9.39, 10.22, 3.48], "O18": [1.28, 6.15, 5.4], "O19": [2.7, 10.31, 11.41], "O20": [9.18, 3.65, 7.45], "O21": [5.06, 1.32, 9.52], "O22": [7.92, 8.37, 1.56], "O23": [2.5, 5.04, 3.43], "O24": [4.96, 10.0, 1.11], "O25": [2.21, 4.19, 0.99], "O26": [0.69, 2.37, -0.25], "O27": [0.73, 9.95, 4.07], "O28": [0.64, 6.53, 1.48], "O29": [8.57, 1.56, 2.5], "O30": [10.12, 5.06, 4.32], "O31": [0.73, 7.97, 10.87], "O32": [3.21, 3.15, 10.12], "O33": [4.71, 0.4, 5.49], "O34": [3.58, 7.67, 10.35], "O35": [8.69, 6.06, 6.06], "O36": [5.48, 9.4, 3.85], "O37": [2.67, 9.38, 2.21], "O38": [9.8, 10.63, 6.08], "O39": [6.49, 1.42, 3.72], "O40": [2.38, 7.22, 7.5], "O41": [5.49, 8.11, 7.44], "O42": [6.31, 1.74, 0.93], "O43": [1.35, 2.84, 3.07], "O44": [0.28, 8.41, 6.22], "O45": [6.96, 8.01, 5.37], "O46": [8.93, 7.3, 3.62], "O47": [3.3, 7.43, 4.28], "O48": [8.22, 8.9, 7.86], "O49": [6.65, 3.68, 10.05], "O50": [3.56, 2.24, 7.54], "O51": [9.72, -0.35, 8.96], "O52": [9.34, 9.4, 11.16], "O53": [7.37, 5.11, 3.98], "O54": [0.77, 3.35, 5.64], "O55": [2.47, 0.75, 9.19], "O56": [6.58, 3.38, 6.86], "O57": [9.16, 0.73, 11.39], "O58": [6.99, 6.0, 8.78], "O59": [2.14, 1.23, 4.93], "O60": [10.07, 3.92, 1.77], "O61": [9.07, 3.21, 11.47], "O62": [11.26, 11.65, 2.22], "O63": [9.76, 5.94, 11.79], "O64": [7.19, 10.71, 2.08], "O65": [4.05, 1.13, 2.92], "O66": [3.71, 9.79, 6.68], "O67": [3.67, 7.16, 1.07], "O68": [7.88, 1.68, 8.68], "O69": [7.44, 4.88, 1.45], "O70": [4.62, 10.0, 9.46], "O71": [3.1, 1.89, 0.81], "O72": [10.48, 1.61, 4.68], "Si73": [2.78, 5.98, 4.74], "Si74": [9.98, 10.76, 10.54], "Si75": [8.7, 5.94, 4.43], "Si76": [4.84, 7.13, 11.24], "Si77": [7.92, 2.66, 7.37], "Si78": [7.03, 1.06, 2.18], "Si79": [4.93, 1.39, 4.27], "Si80": [2.52, 2.94, 11.58], "Si81": [6.42, 5.31, 2.64], "Si82": [0.9, 2.18, 4.51], "Si83": [8.86, 4.54, 0.78], "Si84": [5.93, 5.01, 9.49], "Si85": [1.97, 10.68, 10.0], "Si86": [0.98, 7.07, 6.77], "Si87": [5.77, 11.04, 9.24], "Si88": [3.6, 1.94, 9.15], "Si89": [0.27, 9.91, 5.64], "Si90": [10.96, 10.26, 3.03], "Zr91": [4.66, 3.81, 6.65], "Zr92": [7.49, 2.06, 10.69], "Zr93": [2.79, 0.36, 6.58], "Zr94": [4.33, 8.17, 2.81], "Zr95": [1.81, 8.16, 0.52], "Zr96": [3.41, 11.06, 1.43], "Zr97": [10.44, 4.83, 6.52], "Zr98": [10.13, 1.74, 1.04], "Zr99": [8.72, 0.71, 4.54], "Zr100": [6.85, 9.54, 0.31], "Zr101": [3.47, 3.27, 2.59], "Zr102": [7.64, 8.94, 3.62], "Zr103": [0.59, 4.82, 2.38], "Zr104": [3.64, 8.48, 8.39], "Zr105": [9.83, 7.77, 0.8], "Zr106": [5.68, 9.64, 5.95], "Zr107": [8.45, 10.87, 7.6], "Zr108": [7.38, 7.28, 7.28], "H109": [9.31, 2.92, 9.32]}}, "gap_in_hse06_ev": 5.5, "gap_in_r2scan_ev": 4.24, "levels": [{"charges": "+1/0", "above_valence_edge_in_hse06_ev": 5.13, "below_conduction_edge_in_hse06_ev": 0.37, "above_valence_edge_in_r2scan_ev": 3.9, "notes_on_hse06": ["Here the spin changes on the atoms beside the H, and hardly on the H itself."]}, {"charges": "0/−1", "above_valence_edge_in_hse06_ev": 3.62, "below_conduction_edge_in_hse06_ev": 1.88, "above_valence_edge_in_r2scan_ev": 3.13, "notes_on_hse06": ["Here the spin changes on the atoms beside the H, and hardly on the H itself."]}, {"charges": "+1/−1", "above_valence_edge_in_hse06_ev": 4.37, "below_conduction_edge_in_hse06_ev": 1.12, "above_valence_edge_in_r2scan_ev": 3.51}], "vertical_levels": [{"from_charge": "0", "to_charge": "+1", "above_valence_edge_in_hse06_ev": 3.69, "below_conduction_edge_in_hse06_ev": 1.81}, {"from_charge": "−1", "to_charge": "0", "above_valence_edge_in_hse06_ev": 0.98, "below_conduction_edge_in_hse06_ev": 4.51}], "u_by_charge_in_hse06_ev": {"0": -1.51}, "states_in_hse06": [{"charge": "+1", "unpaired_electrons": 0, "carriers": "on or beside the defect", "lowest_of_the_charges_tried_at_fermi_levels": "below 4.37 eV", "formation_energy_in_hse06_ev": -3.67, "formation_energy_in_r2scan_ev": -2.8, "correction_included_in_hse06_ev": 0.18, "bonds_of_the_added_H": "O at 1.00 Å", "other_minima": [{"uncorrected_energy_over_this_in_hse06_ev": 0.14, "unpaired_electrons": 0}], "unpaired_electrons_tried_in_either_method": [0], "starts": {"HSE06": 2, "r²SCAN": 25}, "largest_force_ev_per_angstrom": 0.021, "relaxed_positions_of_atoms_that_moved_over_0.15_angstrom": {"O11": [1.24, 10.65, 6.7], "H109": [12.36, -1.26, 8.43]}}, {"charge": "0", "unpaired_electrons": 1, "carriers": "on or beside the defect", "formation_energy_in_hse06_ev": 1.46, "formation_energy_in_r2scan_ev": 1.1, "bonds_of_the_added_H": "O at 1.02 Å", "atoms_with_most_spin": [{"atom": "Zr93", "spin": 0.69, "from_the_added_atom_angstrom": 2.6, "bonds": "O at 1.96, O at 2.03, O at 2.15, O at 2.18, O at 2.30 Å"}], "other_minima": [{"uncorrected_energy_over_this_in_hse06_ev": -0.44, "unpaired_electrons": 1, "carriers": "some trapped elsewhere in the film"}, {"uncorrected_energy_over_this_in_hse06_ev": 0.83, "unpaired_electrons": 1}], "unpaired_electrons_tried_in_either_method": [1], "starts": {"HSE06": 3, "r²SCAN": 27}, "largest_force_ev_per_angstrom": 0.044, "relaxed_positions_of_atoms_that_moved_over_0.15_angstrom": {"O11": [1.21, 10.55, 6.7], "O33": [4.94, 0.42, 5.51], "O40": [2.3, 7.38, 7.5], "O44": [0.11, 8.32, 6.17], "O55": [2.5, 0.86, 9.63], "O59": [1.82, 1.09, 4.88], "O72": [10.3, 1.79, 4.61], "Zr93": [2.92, 0.38, 6.34], "H109": [12.25, -1.03, 7.98]}}, {"charge": "−1", "unpaired_electrons": 0, "lowest_of_the_charges_tried_at_fermi_levels": "above 4.37 eV", "formation_energy_in_hse06_ev": 5.07, "formation_energy_in_r2scan_ev": 4.23, "correction_included_in_hse06_ev": 0.14, "bonds_of_the_added_H": "Zr at 1.87 Å", "other_minima": [{"uncorrected_energy_over_this_in_hse06_ev": 0.8, "unpaired_electrons": 0, "carriers": "some trapped elsewhere in the film"}], "unpaired_electrons_tried_in_either_method": [0], "starts": {"HSE06": 2, "r²SCAN": 18}, "largest_force_ev_per_angstrom": 0.036, "relaxed_positions_of_atoms_that_moved_over_0.15_angstrom": {"O5": [2.12, 9.84, 8.89], "O10": [3.76, 5.17, 5.87], "O11": [1.25, 10.4, 6.37], "O13": [7.07, -0.32, 10.21], "O18": [1.26, 6.06, 5.52], "O19": [2.6, 10.15, 11.54], "O21": [5.3, 1.35, 9.63], "O24": [5.01, 10.4, 0.78], "O27": [0.65, 9.8, 3.9], "O32": [3.41, 3.24, 10.25], "O37": [2.85, 9.29, 2.22], "O40": [2.23, 7.43, 7.55], "O44": [0.03, 8.2, 6.03], "O47": [3.3, 7.32, 4.46], "O50": [3.7, 2.12, 7.74], "O55": [2.76, 0.87, 9.93], "Si73": [2.74, 5.86, 4.87], "Si85": [2.03, 10.77, 10.15], "Si88": [3.78, 1.95, 9.36], "Si89": [0.19, 9.71, 5.46], "Zr91": [4.66, 3.66, 6.74], "Zr93": [2.61, 0.33, 6.6], "Zr94": [4.27, 7.98, 2.93], "H109": [12.45, 1.29, 8.17]}}]}